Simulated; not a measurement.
{"property": "binding energies and charge levels of a defect pair", "host": "bulk 2H-MoS₂", "formula": "MoS2", "space_group": "P6_3/mmc", "defect": "N on a site of S next to a vacancy of Mo", "symbol": "N_S–v_Mo", "method": "The defects' values and the gaps are calculated by DFT, and not measured. The main ones are the hybrid HSE06's, with r²SCAN's beside them where those were obtained. The program is the DFT code (and for some runs version 0.2.0), a plane-wave PAW code, at 420 eV, with one mean-value k-point in each supercell. In every functional the cell is held at the measured lattice, and the host's sites and the distances between them are r²SCAN's. At each charge r²SCAN relaxed many starts in the small cell (sites, bonds made or broken, spins and random moves), and the best of those in the main cell. HSE06 then relaxed the best few at the charges that might be stable, with further starts where a carrier might settle on one atom. Charged cells have Kumagai and Oba's correction (Phys. Rev. B 89, 195205), by our own code, with the static permittivity. Band edges are the perfect crystal's in the same functional, a hybrid's from a coarse mesh plus r²SCAN's change to a fine one, and they aren't shifted to the measured gap. As a check of the size, r²SCAN's lowest structures were relaxed again in the large cell. There is no spin–orbit coupling, dispersion term or vibrational energy. Each run's spin is collinear and fixed. Open shells with no net spin were tried only on dangling bonds in a covalent crystal, or where some moments had turned over by themselves. Holes on separate anions were mostly tried only with parallel spins, so their net spin is undecided.", "known_error": "Against 60 measured levels of pairs, most of them in Si and none a deep one in an oxide, this method's HSE06 missed by 0.09 eV on average and by at most 0.42, so close levels or spins may be in the wrong order, and 14 of the 60 came out metastable or at or beyond a band's edge. Against 18 measured binding energies HSE06 missed by 0.21 eV on average and by at most 0.74, nearly always binding too strongly. Other functionals' values weren't checked against measurements. Levels in wide-gap oxides and nitrides are probably less sure, since they move with the share of exact exchange. The large cell moved about 95% of r²SCAN's levels and bindings by 0.09 eV or less, though it tends to move a layered host's further. Searching 61 defects again, with three times the random moves, found a lower state in HSE06 for 5 of them, by 0.2 to 0.5 eV, and at 7 of 183 stable charges.", "definitions": "The two parts are nearest neighbours of their kinds of site, and an interstitial lies beside its partner or on an atom beside it. A binding energy is the separate parts' energy less the pair's, so it's positive where they attract. At a fixed charge the parts share it in the cheapest way that their counted states allow, which may leave a hole (h⁺) or an electron (e⁻) to the crystal. At a given Fermi level each has its own stable charge, and electrons come and go at that level. A neutral defect is the lowest of its neutral state and its charged ones with their carriers given to the crystal, at the band's edge or self-trapped. Each charge has the lowest sites, shape and spin that were found for it, so a level may join states on unlike sites. Levels are thermodynamic. Stable charges, structures and unlabelled values are HSE06's. A level at or just beyond an edge is of a localised state, and may lie inside the real gap, above all where HSE06's is too narrow. Another functional's values are for the same charges, from its own valence band, and may lie outside its own gap. They're left out where no such state was obtained in it, or its lowest isn't counted. A state isn't counted if a carrier has over 30% of its weight spread on the far half of the atoms, so shallow, hydrogen-like levels are missing, and such a donor or acceptor shows as charged across the gap. Nor is one in which the host breaks down at an extreme charge, by joining its anions with more holes than the parts bring or by further atoms leaving their sites, though most that have a milder charge's shape do count, as do most pairs with v_O at +2. Such states weren't searched in full. A state's energy is its cell's less the perfect cell's, with its electrons exchanged at the valence band's top and no reservoir for its atoms. Its nearest atoms are in Å from its middle. An atom's moment is the spin in its share of the cell, which can be a neighbour's dangling bond's. A small v is a vacancy.", "notes_with_values_in_HSE06_unless_they_name_another_method": ["Some of these results are doubtful; see the notes after them."], "band_gap_eV": {"HSE06": 1.44, "r2SCAN": 1.0}, "binding_energies": {"at_fixed_charge": [{"reaction": "N_S(0) + v_Mo(0) → N_S–v_Mo(0)", "binding_eV": {"HSE06": 0.63, "r2SCAN": 0.12, "r2SCAN_in_the_large_cell": 0.09}}, {"reaction": "N_S(0) + v_Mo(-1) → N_S–v_Mo(-1)", "binding_eV": {"HSE06": 0.53, "r2SCAN": 0.19, "r2SCAN_in_the_large_cell": 0.18}}, {"reaction": "N_S(-1) + v_Mo(-1) → N_S–v_Mo(-2)", "binding_eV": {"HSE06": 0.08, "r2SCAN": -0.07, "r2SCAN_in_the_large_cell": -0.01}}, {"reaction": "N_S(-1) + v_Mo(-2) → N_S–v_Mo(-3)", "binding_eV": {"HSE06": -0.41, "r2SCAN": -0.6, "r2SCAN_in_the_large_cell": -0.5}}], "by_fermi_level_in_HSE06": [{"fermi_level": "the valence band's top", "reaction": "N_S(0) + v_Mo(0) → N_S–v_Mo(0)", "binding_eV": {"HSE06": 0.63}}, {"fermi_level": "mid-gap", "reaction": "N_S(-1) + v_Mo(-1) → N_S–v_Mo(-1) + e⁻", "binding_eV": {"HSE06": 0.1}}, {"fermi_level": "the conduction band's bottom", "reaction": "N_S(-1) + v_Mo(-3) → N_S–v_Mo(-3) + e⁻", "binding_eV": {"HSE06": -0.43}}], "between_neutral_defects_in_HSE06": {"binding_eV": {"HSE06": 0.63}, "with_their_carriers_in_the_crystal": []}}, "stable_charges_in_HSE06": [0, -1, -2, -3], "charge_transition_levels": [{"transition": "(0/-1)", "above_valence_band_eV": {"HSE06": 0.29, "r2SCAN": -0.02, "r2SCAN_in_the_large_cell": -0.04}, "below_conduction_band_in_HSE06_eV": 1.14}, {"transition": "(-1/-2)", "above_valence_band_eV": {"HSE06": 0.73, "r2SCAN": 0.39, "r2SCAN_in_the_large_cell": 0.31}, "below_conduction_band_in_HSE06_eV": 0.71}, {"transition": "(-2/-3)", "above_valence_band_eV": {"HSE06": 1.31, "r2SCAN": 1.01, "r2SCAN_in_the_large_cell": 0.93}, "below_conduction_band_in_HSE06_eV": 0.13}], "parts_alone": {"N_S": {"stable_charges_in_HSE06": [0, -1], "charge_transition_levels": [{"transition": "(0/-1)", "above_valence_band_eV": {"HSE06": 0.28, "r2SCAN": 0.12, "r2SCAN_in_the_large_cell": 0.11}, "below_conduction_band_in_HSE06_eV": 1.16}]}, "v_Mo": {"stable_charges_in_HSE06": [0, -1, -2, -3], "charge_transition_levels": [{"transition": "(0/-1)", "above_valence_band_eV": {"HSE06": 0.2, "r2SCAN": 0.05, "r2SCAN_in_the_large_cell": 0.05}, "below_conduction_band_in_HSE06_eV": 1.24}, {"transition": "(-1/-2)", "above_valence_band_eV": {"HSE06": 0.82, "r2SCAN": 0.49, "r2SCAN_in_the_large_cell": 0.44}, "below_conduction_band_in_HSE06_eV": 0.62}, {"transition": "(-2/-3)", "above_valence_band_eV": {"HSE06": 1.42, "r2SCAN": 1.02, "r2SCAN_in_the_large_cell": 0.94}, "below_conduction_band_in_HSE06_eV": 0.02}]}}, "states": [{"method": "HSE06", "charge": 1, "stable_for_fermi_levels_eV": null, "net_spin_μB": 0, "structure": "One N lies between the sites, with 2 S at 1.73 to 1.74 Å and 2 Mo at 2.09 to 2.51 Å. A 6-fold site of Mo is empty, 1.28 Å from the N. A 3-fold site of S is empty, 3.46 Å from the N. The two empty sites are 2.40 Å apart.", "energy_eV": {"HSE06": 5486.431}, "of_which_Kumagai_Oba_correction_eV": -0.14}, {"method": "HSE06", "charge": 0, "stable_for_fermi_levels_eV": [0.0, 0.29], "net_spin_μB": 1, "structure": "One N lies between the sites, with 1 S at 1.77 Å and 2 Mo at 1.96 to 2.07 Å. A 6-fold site of Mo is empty, 1.82 Å from the N. A 3-fold site of S is empty, 1.17 Å from the N. The two empty sites are 2.40 Å apart. Of the host's other atoms, these have drawn together: S–S from 3.11 to 2.05 Å. Its largest moments, in μB, are 0.57 on Mo and 0.29 on Mo.", "energy_eV": {"HSE06": 5486.051}, "of_which_Kumagai_Oba_correction_eV": 0, "nearest_atoms": ["N -0.01 0.57 0.26", "S 1.22 -1.87 -0.27", "S 0.06 0.59 2.04", "S 1.34 -1.97 1.78", "Mo -1.56 1.67 0.74", "Mo 1.71 1.62 0.75", "S -1.72 -2.21 2.18", "S -1.73 -2.21 -0.92", "S -3.05 0.62 -0.86", "S -1.55 3.37 -0.88", "S 1.59 3.36 -0.86", "S 3.16 0.67 -0.89", "Mo -3.20 -1.28 0.63", "Mo -1.67 -3.99 0.63", "Mo 3.27 -1.09 0.68", "Mo 1.61 -4.05 0.64"], "next_state_found": {"method": "HSE06", "higher_by_eV": {"HSE06": 0.05}, "net_spin_μB": 3, "structure": "One N lies between the sites, with 1 S at 1.76 Å and 2 Mo at 2.02 to 2.04 Å. A 6-fold site of Mo is empty, 1.73 Å from the N. A 3-fold site of S is empty, 1.20 Å from the N. The two empty sites are 2.40 Å apart. Of the host's other atoms, these have drawn together: S–S from 3.11 to 2.06 Å. Its largest moments, in μB, are 0.66 on Mo, 0.60 on Mo, 0.55 on Mo, 0.43 on Mo, 0.24 on Mo and 0.21 on Mo."}}, {"method": "HSE06", "charge": -1, "stable_for_fermi_levels_eV": [0.29, 0.73], "net_spin_μB": 0, "structure": "One N lies between the sites, with 1 S at 1.74 Å and 2 Mo at 2.02 to 2.06 Å. A 6-fold site of Mo is empty, 1.73 Å from the N. A 3-fold site of S is empty, 1.16 Å from the N. The two empty sites are 2.40 Å apart. Of the host's other atoms, these have drawn together: S–S from 3.11 to 2.05 Å. Its largest moments, in μB, are 0.64 on Mo, -0.42 on Mo and -0.33 on Mo. With opposed moments it may be a broken-symmetry stand-in, in which case the true spin state and the gaps to other spins may differ.", "energy_eV": {"HSE06": 5486.346}, "of_which_Kumagai_Oba_correction_eV": 0.387, "nearest_atoms": ["N 0.45 -0.25 0.25", "S -0.98 2.01 -0.27", "S 0.46 -0.25 1.99", "S -1.02 2.17 1.77", "Mo 0.63 -2.21 0.74", "Mo 2.24 0.63 0.76", "S -2.72 -0.39 2.18", "S -2.71 -0.39 -0.88", "S -0.99 -2.99 -0.86", "S 3.69 -0.33 -0.86", "S 2.15 -3.04 -0.87", "S 2.17 2.38 -0.88", "Mo -2.67 -2.18 0.65", "Mo -4.25 0.52 0.63", "Mo 0.70 3.40 0.68", "Mo -2.68 3.44 0.64"], "next_state_found": {"method": "HSE06", "higher_by_eV": {"HSE06": 0.03}, "net_spin_μB": 2, "structure": "One N lies between the sites, with 1 S at 1.74 Å and 2 Mo at 2.03 to 2.07 Å. A 6-fold site of Mo is empty, 1.71 Å from the N. A 3-fold site of S is empty, 1.16 Å from the N. The two empty sites are 2.40 Å apart. Of the host's other atoms, these have drawn together: S–S from 3.11 to 2.05 Å. Its largest moments, in μB, are 0.69 on Mo, 0.53 on Mo, 0.30 on Mo and 0.23 on Mo."}}, {"method": "HSE06", "charge": -2, "stable_for_fermi_levels_eV": [0.73, 1.31], "net_spin_μB": 1, "structure": "One S lies between the sites, with 1 N at 1.68 Å, 2 Mo at 2.34 Å and 2 S at 2.99 Å. One N lies 0.45 Å from a 3-fold site of S, with 1 S at 1.68 Å and 2 Mo at 2.08 Å. A 6-fold site of Mo is empty, 1.14 Å from the S and 2.25 Å from the N. A 3-fold site of S is empty, 1.43 Å from the S and 2.68 Å from the N. The two empty sites are 2.40 Å apart. Those two atoms are 1.68 Å apart. Its largest moments, in μB, are 0.62 on Mo, 0.62 on Mo, -0.20 on Mo and -0.19 on Mo.", "energy_eV": {"HSE06": 5487.076}, "of_which_Kumagai_Oba_correction_eV": 1.069, "nearest_atoms": ["S -0.11 0.06 0.13", "N 0.64 -0.36 -1.31", "Mo 2.15 0.58 -0.24", "Mo 0.58 -2.15 -0.24", "S -2.69 -0.36 -1.67", "S -1.02 2.52 -1.67", "S -2.78 -0.40 1.39", "S -1.04 2.62 1.39", "S 3.70 -0.33 -1.78", "S -1.05 -2.98 1.33", "S 2.13 -3.05 -1.78", "S 3.65 -0.30 1.34", "S 2.07 2.42 1.32", "S 2.09 -3.03 1.34", "S -1.07 -3.00 -1.74", "S 2.08 2.44 -1.73", "Mo -4.25 0.53 -0.15", "Mo -2.58 3.41 -0.15", "Mo -2.72 -2.16 -0.19", "Mo 0.52 3.44 -0.20"], "next_state_found": {"method": "HSE06", "higher_by_eV": {"HSE06": 0.04}, "net_spin_μB": 1, "structure": "One N lies 0.98 Å from a 3-fold site of S, with 1 S at 1.71 Å and 2 Mo at 2.06 Å. A 6-fold site of Mo is empty, 1.78 Å from the N. Its largest moments, in μB, are 0.57 on Mo, 0.57 on Mo, -0.25 on Mo and -0.24 on Mo."}}, {"method": "HSE06", "charge": -3, "stable_for_fermi_levels_eV": [1.31, 1.44], "net_spin_μB": 2, "structure": "One S lies between the sites, with 1 N at 1.67 Å, 2 Mo at 2.34 Å and 2 S at 3.01 to 3.02 Å. One N lies 0.42 Å from a 3-fold site of S, with 1 S at 1.67 Å and 2 Mo at 2.08 Å. A 6-fold site of Mo is empty, 1.12 Å from the S and 2.36 Å from the N. A 3-fold site of S is empty, 1.54 Å from the S and 2.75 Å from the N. The two empty sites are 2.40 Å apart. Those two atoms are 1.67 Å apart. Its largest moments, in μB, are 0.72 on Mo, 0.71 on Mo, 0.23 on Mo, 0.20 on Mo and -0.10 on Mo.", "energy_eV": {"HSE06": 5488.382}, "of_which_Kumagai_Oba_correction_eV": 2.006, "nearest_atoms": ["S -0.12 0.07 0.06", "N 0.69 -0.40 -1.33", "Mo 2.16 0.54 -0.21", "Mo 0.61 -2.14 -0.21", "S -2.69 -0.33 -1.61", "S -1.06 2.51 -1.62", "S -2.77 -0.36 1.43", "S -1.06 2.60 1.43", "S 3.72 -0.34 -1.74", "S 2.15 -3.06 -1.74", "S -1.05 -2.94 1.36", "S 2.03 2.40 1.36", "S 3.65 -0.31 1.39", "S -1.09 -2.97 -1.68", "S 2.10 -3.03 1.39", "S 2.03 2.44 -1.68", "Mo -4.27 0.59 -0.11", "Mo -2.65 3.41 -0.11", "Mo -2.74 -2.12 -0.14", "Mo 0.47 3.45 -0.14"], "next_state_found": {"method": "HSE06", "higher_by_eV": {"HSE06": 0.01}, "net_spin_μB": 0, "structure": "One S lies between the sites, with 1 N at 1.66 Å, 2 Mo at 2.35 Å and 2 S at 2.97 to 3.00 Å. One N lies 0.40 Å from a 3-fold site of S, with 1 S at 1.66 Å and 2 Mo at 2.07 to 2.08 Å. A 6-fold site of Mo is empty, 1.07 Å from the S and 2.51 Å from the N. A 3-fold site of S is empty, 1.78 Å from the S and 2.88 Å from the N. The two empty sites are 2.40 Å apart. Those two atoms are 1.66 Å apart. Its largest moments, in μB, are 0.60 on Mo, -0.60 on Mo and -0.10 on Mo. With opposed moments it may be a broken-symmetry stand-in, in which case the true spin state and the gaps to other spins may differ."}}, {"method": "HSE06", "charge": -4, "stable_for_fermi_levels_eV": null, "net_spin_μB": 1, "structure": "One S lies between the sites, with 1 N at 1.66 Å, 2 Mo at 2.33 Å and 2 S at 3.01 Å. One N lies 0.39 Å from a 3-fold site of S, with 1 S at 1.66 Å and 2 Mo at 2.08 Å. A 3-fold site of S is empty, 1.68 Å from the S and 2.85 Å from the N. A 6-fold site of Mo is empty, 1.10 Å from the S and 2.46 Å from the N. The two empty sites are 2.40 Å apart. Those two atoms are 1.66 Å apart. Its largest moments, in μB, are 0.52 on Mo and 0.52 on Mo.", "energy_eV": {"HSE06": 5490.435}, "of_which_Kumagai_Oba_correction_eV": 3.183}], "search": {"charges_tried": [-5, -4, -3, -2, -1, 0, 1, 2, 3], "r2SCAN_relaxations_in_the_small_cell": 496, "r2SCAN_relaxations_in_the_main_cell": 75, "HSE06_relaxations": 39}, "host_crystal": {"lattice": "measured (Physical Review B 65, 0921051, 2002), with the atoms relaxed in r²SCAN", "primitive_cell_Å": ["3.1690 0.0000 0.0000", "-1.5845 2.7444 0.0000", "0.0000 0.0000 12.3240"], "atoms_Å": ["Mo 0.0000 1.8296 3.0810", "Mo 1.5845 0.9148 9.2430", "S 0.0000 1.8296 7.6898", "S 1.5845 0.9148 4.6342", "S 1.5845 0.9148 1.5278", "S 0.0000 1.8296 10.7962"], "static_permittivity_in_r2SCAN_xx_yy_zz": [14.9, 14.9, 6.0], "supercells": {"small": {"atoms": 72, "nearest_image_Å": 11}, "main": {"atoms": 120, "nearest_image_Å": 12.7, "matrix": [[4, 0, 0], [0, -1, -1], [3, 5, 0]], "k_point": [0.23, 0.27, 0.25]}, "large": {"atoms": 240, "nearest_image_Å": 17.6}}}, "notes_on_the_results": {"notes_with_values_in_HSE06_unless_they_name_another_method": ["N_S–v_Mo(0) has another spin within 0.1 eV, so its spin is undecided.", "N_S–v_Mo(-1) is metastable: in r²SCAN the same atoms are 0.23 eV lower as another defect, which isn't counted and wasn't itself searched. There: One S lies 0.97 Å from a 6-fold site of Mo, with 1 N at 1.66 Å, 2 Mo at 2.36 to 2.37 Å and 4 S at 2.97 to 3.02 Å. One N lies 0.33 Å from a 3-fold site of S, with 1 S at 1.66 Å and 2 Mo at 2.10 Å. A 3-fold site of S is empty, 1.80 Å from the S and 2.85 Å from the N. Those two atoms are 1.66 Å apart.", "N_S–v_Mo(-1) has another spin within 0.1 eV, so its spin is undecided.", "N_S–v_Mo(-2) has more of the host's atoms off their sites than at -1, so its further carriers may be held by the rearranged host as much as by the defect.", "N_S–v_Mo(-3) has another spin within 0.1 eV, so its spin is undecided.", "N_S–v_Mo(-3) has more of the host's atoms off their sites than at -1, so its further carriers may be held by the rearranged host as much as by the defect.", "N_S–v_Mo(-3) moves, in r²SCAN, by -0.21 eV in the large cell, so its energy isn't converged with the size.", "N_S–v_Mo(-3) fits a point charge poorly, so its correction may be off by 0.2 eV, by a rough estimate.", "In r²SCAN, at some Fermi levels, the atoms of N_S–v_Mo are lower as another defect of charge +1, which isn't counted. There: One S lies 0.72 Å from a 6-fold site of Mo, with 4 S at 2.27 to 2.28 Å, 1 N at 2.53 Å and 2 Mo at 2.59 to 2.60 Å. One N lies between the sites, with 2 Mo at 1.84 Å. A 3-fold site of S is empty, 2.99 Å from the S and 1.55 Å from the N. A 3-fold site of S is empty, 2.99 Å from the S and 1.56 Å from the N. The two empty sites are 3.11 Å apart. Those two atoms are 2.53 Å apart.", "v_Mo(0) has another spin within 0.1 eV, so its spin is undecided.", "v_Mo(-2) has another spin within 0.1 eV, so its spin is undecided.", "v_Mo(-3) fits a point charge poorly, so its correction may be off by 0.2 eV, by a rough estimate."]}, "run_times": ["search of many r²SCAN relaxations, four at a time, in the small cell, 14 runs (71 to 72 atoms): 946 to 4,577 s each on 16 vCPUs (AMD EPYC).", "r²SCAN relaxation, in the main cell, 76 runs: 58 to 521 s each on 8 vCPUs (AMD EPYC, Intel Xeon).", "HSE06 band edges, in the primitive cell (6 atoms): 14 s on 32 vCPUs (AMD EPYC).", "r²SCAN band edges, in the primitive cell, 2 runs (6 atoms): 10 s each on 32 vCPUs (AMD EPYC).", "HSE06 relaxation, in the main cell, 40 runs: 6 to 47 s each on one H100.", "r²SCAN relaxation, in the large cell: 50 s on 32 vCPUs (AMD EPYC).", "r²SCAN relaxation, in the large cell, 4 runs: 6 to 10 s each on one H100."]}